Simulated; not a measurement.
{"material": "SnP₃ on 6H-SiC(0001)", "family": "contacts to silicon carbide", "design": {"semiconductor": "6H-SiC", "face": "(0001)", "contact": "SnP3"}, "name": "SnP₃ on 6H-SiC(0001)", "semiconductor": "6H-SiC", "semiconductor_face": "(0001)", "contact": "SnP3", "contact_structure": "relaxed from COD 1527463", "contact_space_group": "R-3m", "spin": "none, so any magnetic order is left out", "terminating_element": null, "segregated_element": null, "method": "Periodic cells of alternating semiconductor and contact, each with two interfaces and its own orientation of the contact, which takes the strain. The learned potential PET-MAD chose each cell's endings and arrangement. Our DFT code then relaxed all but the semiconductor's middle in r²SCAN (PAW, 480 eV). A barrier joins r²SCAN's Fermi level to the bulk's HSE06 band edges through the electrostatic potential in that middle, with spin–orbit coupling in the valence edge. It is the named face's, and the interface energy is the mean of that face's and the opposite one's. The interface energy is against the bulk semiconductor and the strained contact, whose strain energy is the learned potential's, at the chemical potentials given, which are in the middle of any range that is left free, and against the pure element for any added atoms. That with no reservoir has each cell at the potentials that favour it least, of those that the two crystals allow. A relaxation has settled once its forces are under 0.12 eV/Å and the next step promises under 0.03 eV, or once they are under 0.35 eV/Å and two steps have gained under 0.03 eV.", "check_against_measurements": {"summary": "This method failed its comparison with measurements on such contacts. Against 8 published barriers of cleanly laid or reacted contacts on bare 6H-SiC, it was 0.39 eV off (root mean square), and 0.18 eV too high on average. Seven more, on oxygen-covered 3C-SiC, were 0.71 eV too low. Over all 15, the difference between two contacts was 0.51 eV off, which is worse than the 0.41 eV of predicting none, and had the right sign in only 12 of 23 pairs that differ by 0.2 eV or more. Most compounds, and interface energies, are unchecked. The calculated gaps are 0.11 to 0.14 eV under the measured ones in Hara's thesis (Kyoto University). So these values are this method's, and aren't known to be a real contact's.", "properties": {}}, "notes": ["with one cell, the barrier is that of the arrangement found, and another search could give a different one", "on this polar face the barrier is rough, as the potential's slope in the semiconductor's middle is followed in a straight line to the face", "every interface is clean and at 0 K; the search lets the outer 3 to 4 Å of each crystal mix, which for a reactive metal can take up most or all of the contact, as that may be only 11 Å thick", "the search is short and can miss the lowest arrangement, and the barriers have no image lowering or band bending", "the k-mesh is shifted to leave out the zone's centre, so states at a band's very edge aren't sampled; a negative barrier means that the Fermi level lies in the band, and its size is rough", "VASP supplied the band edges' small steps from the k-mesh to the true extrema, and the spin–orbit shift", "the search could add or remove outer atoms, so the element that meets the contact needn't be the one that usually ends this face"], "electron_barrier_eV": 0.32, "hole_barrier_eV": 2.59, "hse06_band_gap_eV": 2.91, "interface_energy_J_per_m2": 1.44, "interface_energy_with_no_reservoir_J_per_m2": 1.54, "values_are": "means over the cells", "cells_without_a_result": 0, "barrier_standard_error_eV": 0.27, "barrier_standard_error_is": "from the 0.27 eV by which such a contact's cells usually scatter", "chemical_potentials_against_the_elements_eV": {"Si": -0.36, "C": -0.36, "Sn": -0.11, "P": -0.04}, "cells": [{"contact_face": "(11-23)", "contact_strains_percent": [4.7, -5.3], "area_angstrom2": 65.6, "formula": "C72P33Si74Sn10", "electron_barrier_eV": 0.32, "hole_barrier_eV": 2.59, "interface_energy_J_per_m2": 1.44, "rough_electron_barrier_at_the_opposite_face_eV": 0.85, "k_mesh": [6, 2, 1], "largest_force_eV_per_angstrom": 0.091, "relaxation_settled": true, "thickest_mixed_layer_angstrom": 0.4, "contact_atoms": 43, "contact_atoms_over_3.6_angstrom_from_the_semiconductors": 26, "structure_from_the_learned_potential": {"lattice_angstrom": [[0.0, 5.329, 0.0], [-12.307, 0.0, 0.0], [1.646, 1.68, 37.469]], "species": ["P", "P", "P", "Sn", "P", "Sn", "Sn", "P", "Si", "P", "P", "P", "P", "C", "C", "C", "C", "C", "C", "C", "C", "Si", "Si", "Si", "Si", "Si", "Si", "Si", "Si", "C", "C", "C", "C", "C", "C", "C", "C", "Si", "Si", "Si", "Si", "Si", "Si", "Si", "Si", "C", "C", "C", "C", "C", "C", "C", "C", "Si", "Si", "Si", "Si", "Si", "Si", "Si", "Si", "C", "C", "C", "C", "C", "C", "C", "C", "Si", "Si", "Si", "Si", "Si", "Si", "Si", "Si", "C", "C", "C", "C", "C", "C", "C", "C", "Si", "Si", "Si", "Si", "Si", "Si", "Si", "Si", "C", "C", "C", "C", "C", "C", "C", "C", "Si", "Si", "Si", "Si", "Si", "Si", "Si", "Si", "C", "C", "C", "C", "C", "C", "C", "C", "Si", "Si", "Si", "Si", "Si", "Si", "Si", "Si", "C", "C", "C", "C", "C", "C", "C", "C", "Si", "Si", "Si", "Si", "Si", "Si", "Si", "Si", "C", "C", "C", "C", "C", "C", "C", "C", "Si", "Si", "Si", "Si", "Si", "Si", "Si", "Si", "P", "P", "P", "P", "Si", "P", "Sn", "P", "P", "Sn", "P", "P", "Sn", "P", "P", "P", "P", "P", "Sn", "P", "P", "Sn", "P", "P", "P", "P", "Sn", "P", "P", "Sn", "P", "P"], "cartesian_positions_angstrom": [[-12.217, 0.621, -15.379], [-6.149, 0.869, -15.42], [-12.365, 3.755, -15.272], [-5.779, 3.516, -14.863], [-3.316, 2.946, -14.049], [-10.766, 0.925, -12.656], [-12.173, 3.592, -12.511], [-1.358, 0.612, -12.25], [-2.991, 4.304, -12.261], [-4.675, 0.507, -12.227], [-7.871, 0.384, -12.212], [-6.21, 4.205, -12.186], [-9.216, 3.818, -12.192], [-3.059, 3.594, -10.46], [-7.729, 0.842, -10.411], [-6.168, 3.603, -10.413], [-1.501, 0.851, -10.398], [-4.622, 0.864, -10.407], [-10.769, 0.887, -10.345], [-9.24, 3.573, -10.351], [-12.291, 3.537, -10.282], [-3.055, 1.79, -9.859], [-6.172, 1.776, -9.85], [-9.265, 1.767, -9.77], [-12.275, 1.77, -9.738], [-10.786, 4.467, -9.716], [-1.508, 4.418, -9.724], [-4.592, 4.437, -9.728], [-7.713, 4.436, -9.68], [-3.074, 1.781, -7.939], [-6.16, 1.781, -7.936], [-9.225, 1.779, -7.875], [-4.612, 4.438, -7.869], [-0.006, 1.765, -7.85], [-1.542, 4.438, -7.851], [-10.766, 4.442, -7.835], [-7.692, 4.439, -7.835], [-4.613, 2.655, -7.266], [-1.542, 2.658, -7.238], [-3.072, 0.01, -7.246], [-6.15, 0.008, -7.242], [-10.772, 2.661, -7.226], [-7.691, 2.655, -7.236], [-9.238, 0.007, -7.216], [-0.001, 5.326, -7.213], [-9.23, 0.003, -5.333], [-10.768, 2.661, -5.337], [-6.152, 5.336, -5.354], [-7.688, 2.662, -5.347], [-3.079, 5.336, -5.354], [-4.617, 2.661, -5.367], [-0.003, -0.003, -5.33], [-1.546, 2.661, -5.346], [-10.77, 4.439, -4.713], [-0.003, 1.775, -4.716], [-7.69, 4.442, -4.719], [-9.229, 1.777, -4.712], [-4.614, 4.441, -4.726], [-6.151, 1.778, -4.718], [-1.542, 4.44, -4.718], [-3.08, 1.777, -4.719], [-10.768, 4.441, -2.831], [0.0, 1.776, -2.831], [-7.692, 4.441, -2.831], [-9.23, 1.776, -2.831], [-4.615, 4.441, -2.831], [-6.153, 1.776, -2.831], [-1.538, 4.441, -2.831], [-3.077, 1.776, -2.831], [0.0, 3.553, -2.204], [-1.538, 0.888, -2.204], [-9.23, 3.553, -2.204], [-10.768, 0.888, -2.204], [-6.153, 3.553, -2.204], [-7.692, 0.888, -2.204], [-3.077, 3.553, -2.204], [-4.615, 0.888, -2.204], [0.0, 3.553, -0.317], [-1.538, 0.888, -0.317], [-9.23, 3.553, -0.317], [-10.768, 0.888, -0.317], [-6.153, 3.553, -0.317], [-7.692, 0.888, -0.317], [-3.077, 3.553, -0.317], [-4.615, 0.888, -0.317], [-9.23, 0.0, 0.314], [-10.768, 2.664, 0.314], [-6.153, 5.329, 0.314], [-7.692, 2.664, 0.314], [-3.077, 5.329, 0.314], [-4.615, 2.664, 0.314], [0.0, 0.0, 0.314], [-1.538, 2.664, 0.314], [-9.23, 0.0, 2.206], [-10.768, 2.664, 2.206], [-6.153, 5.329, 2.206], [-7.692, 2.664, 2.206], [-3.077, 5.329, 2.206], [-4.615, 2.664, 2.206], [0.0, 0.0, 2.206], [-1.538, 2.664, 2.206], [0.0, 3.553, 2.831], [-1.538, 0.888, 2.831], [-9.23, 3.553, 2.831], [-10.768, 0.888, 2.831], [-6.153, 3.553, 2.831], [-7.692, 0.888, 2.831], [-3.077, 3.553, 2.831], [-4.615, 0.888, 2.831], [-0.002, 3.557, 4.729], [-1.543, 0.887, 4.726], [-9.228, 3.551, 4.72], [-10.769, 0.89, 4.722], [-6.15, 3.56, 4.724], [-7.69, 0.888, 4.722], [-3.076, 3.547, 4.729], [-4.615, 0.89, 4.727], [-10.762, 4.444, 5.338], [-0.006, 1.778, 5.339], [-7.694, 4.44, 5.342], [-9.227, 1.773, 5.339], [-4.607, 4.443, 5.348], [-6.155, 1.786, 5.339], [-1.546, 4.441, 5.352], [-3.079, 1.769, 5.358], [-6.159, 1.8, 7.231], [-9.226, 1.771, 7.236], [-7.691, 4.441, 7.241], [-10.749, 4.445, 7.233], [-0.011, 1.775, 7.233], [-4.603, 4.447, 7.251], [-1.552, 4.44, 7.26], [-3.082, 1.764, 7.269], [-6.15, 0.02, 7.815], [-10.767, 2.661, 7.822], [-12.3, 5.316, 7.831], [-7.704, 2.667, 7.871], [-4.614, 2.67, 7.869], [-9.211, 5.335, 7.879], [-1.553, 2.664, 7.875], [-3.08, 5.326, 7.926], [-6.15, 0.041, 9.672], [-10.782, 2.653, 9.703], [-12.277, 5.302, 9.71], [-4.618, 2.667, 9.774], [-7.726, 2.658, 9.81], [-1.56, 2.66, 9.787], [-9.182, 5.329, 9.843], [-3.084, 5.31, 9.935], [-12.314, 1.75, 10.28], [-10.736, 4.408, 10.343], [-6.156, 1.776, 10.37], [-7.587, 4.43, 10.389], [-4.72, 4.427, 10.399], [-9.299, 1.787, 10.418], [-1.467, 4.424, 10.44], [-3.09, 1.803, 10.487], [-6.21, 4.18, 12.302], [-12.325, 1.623, 12.489], [-6.174, 1.99, 12.609], [-10.522, 4.234, 12.597], [-0.446, 4.679, 12.634], [-10.145, 2.008, 12.708], [-3.567, 1.865, 13.213], [-3.493, 4.593, 13.93], [-1.405, 4.414, 14.669], [-7.017, 4.842, 15.025], [-1.283, 2.228, 14.977], [-4.516, 4.566, 15.905], [-10.421, 2.014, 15.57], [-7.716, 2.163, 15.391], [-4.421, 2.359, 16.249], [-10.383, 4.724, 16.479], [-2.306, 2.284, 16.953], [-8.387, 4.606, 17.45], [-1.968, 4.99, 17.508], [-8.067, 2.397, 17.553], [-11.655, 4.729, 18.31], [-5.678, 2.287, 18.621], [-11.604, 2.532, 18.696], [-5.47, 5.028, 19.083], [-9.762, 2.414, 20.031], [-3.373, 4.908, 19.858], [-9.144, 5.052, 19.969], [-3.283, 2.699, 20.176], [-6.663, 4.82, 20.971], [-0.684, 2.577, 20.914], [-6.532, 2.626, 21.19], [-0.548, -0.084, 21.609]]}, "structure_relaxed_in_r2scan": {"lattice_angstrom": [[0.0, 5.329, 0.0], [-12.307, 0.0, 0.0], [1.687, 1.546, 37.714]], "species": ["P", "P", "P", "Sn", "P", "Sn", "Sn", "P", "Si", "P", "P", "P", "P", "C", "C", "C", "C", "C", "C", "C", "C", "Si", "Si", "Si", "Si", "Si", "Si", "Si", "Si", "C", "C", "C", "C", "C", "C", "C", "C", "Si", "Si", "Si", "Si", "Si", "Si", "Si", "Si", "C", "C", "C", "C", "C", "C", "C", "C", "Si", "Si", "Si", "Si", "Si", "Si", "Si", "Si", "C", "C", "C", "C", "C", "C", "C", "C", "Si", "Si", "Si", "Si", "Si", "Si", "Si", "Si", "C", "C", "C", "C", "C", "C", "C", "C", "Si", "Si", "Si", "Si", "Si", "Si", "Si", "Si", "C", "C", "C", "C", "C", "C", "C", "C", "Si", "Si", "Si", "Si", "Si", "Si", "Si", "Si", "C", "C", "C", "C", "C", "C", "C", "C", "Si", "Si", "Si", "Si", "Si", "Si", "Si", "Si", "C", "C", "C", "C", "C", "C", "C", "C", "Si", "Si", "Si", "Si", "Si", "Si", "Si", "Si", "C", "C", "C", "C", "C", "C", "C", "C", "Si", "Si", "Si", "Si", "Si", "Si", "Si", "Si", "P", "P", "P", "P", "Si", "P", "Sn", "P", "P", "Sn", "P", "P", "Sn", "P", "P", "P", "P", "P", "Sn", "P", "P", "Sn", "P", "P", "P", "P", "Sn", "P", "P", "Sn", "P", "P"], "cartesian_positions_angstrom": [[-12.214, 0.813, -15.566], [-6.187, 1.017, -15.603], [-12.405, 3.982, -15.38], [-5.727, 3.624, -14.955], [-3.263, 2.942, -14.077], [-10.751, 0.965, -12.679], [-12.112, 3.592, -12.537], [-1.386, 0.587, -12.259], [-3.011, 4.281, -12.262], [-4.698, 0.464, -12.234], [-7.881, 0.348, -12.21], [-6.234, 4.138, -12.178], [-9.17, 3.754, -12.148], [-3.06, 3.584, -10.456], [-7.737, 0.828, -10.409], [-6.168, 3.594, -10.391], [-1.501, 0.848, -10.409], [-4.625, 0.855, -10.409], [-10.772, 0.884, -10.363], [-9.232, 3.557, -10.319], [-12.286, 3.542, -10.285], [-3.056, 1.781, -9.869], [-6.176, 1.766, -9.849], [-9.267, 1.755, -9.769], [-12.276, 1.773, -9.758], [-10.786, 4.464, -9.722], [-1.5, 4.419, -9.734], [-4.594, 4.432, -9.73], [-7.712, 4.429, -9.669], [-3.075, 1.773, -7.937], [-6.16, 1.771, -7.928], [-9.226, 1.769, -7.868], [-4.61, 4.432, -7.863], [-0.008, 1.761, -7.856], [-1.544, 4.435, -7.854], [-10.764, 4.44, -7.833], [-7.691, 4.433, -7.82], [-4.611, 2.649, -7.27], [-1.543, 2.655, -7.249], [-3.071, 0.004, -7.251], [-6.148, 0.002, -7.242], [-10.774, 2.657, -7.234], [-7.692, 2.648, -7.235], [-9.239, 0.001, -7.213], [-0.001, 5.322, -7.223], [-9.23, -0.002, -5.327], [-10.769, 2.657, -5.339], [-6.15, 5.331, -5.349], [-7.687, 2.656, -5.342], [-3.078, 5.332, -5.352], [-4.615, 2.657, -5.365], [-0.004, -0.005, -5.332], [-1.545, 2.659, -5.349], [-10.772, 4.435, -4.716], [-0.004, 1.772, -4.719], [-7.69, 4.438, -4.72], [-9.231, 1.774, -4.714], [-4.613, 4.438, -4.728], [-6.15, 1.774, -4.719], [-1.541, 4.437, -4.722], [-3.078, 1.774, -4.722], [-10.768, 4.441, -2.831], [0.0, 1.776, -2.831], [-7.692, 4.441, -2.831], [-9.23, 1.776, -2.831], [-4.615, 4.441, -2.831], [-6.153, 1.776, -2.831], [-1.538, 4.441, -2.831], [-3.077, 1.776, -2.831], [0.0, 3.553, -2.204], [-1.538, 0.888, -2.204], [-9.23, 3.553, -2.204], [-10.768, 0.888, -2.204], [-6.153, 3.553, -2.204], [-7.692, 0.888, -2.204], [-3.077, 3.553, -2.204], [-4.615, 0.888, -2.204], [0.0, 3.553, -0.317], [-1.538, 0.888, -0.317], [-9.23, 3.553, -0.317], [-10.768, 0.888, -0.317], [-6.153, 3.553, -0.317], [-7.692, 0.888, -0.317], [-3.077, 3.553, -0.317], [-4.615, 0.888, -0.317], [-9.23, 0.0, 0.314], [-10.768, 2.664, 0.314], [-6.153, 5.329, 0.314], [-7.692, 2.664, 0.314], [-3.077, 5.329, 0.314], [-4.615, 2.664, 0.314], [0.0, 0.0, 0.314], [-1.538, 2.664, 0.314], [-9.23, 0.0, 2.206], [-10.768, 2.664, 2.206], [-6.153, 5.329, 2.206], [-7.692, 2.664, 2.206], [-3.077, 5.329, 2.206], [-4.615, 2.664, 2.206], [0.0, 0.0, 2.206], [-1.538, 2.664, 2.206], [0.0, 3.553, 2.831], [-1.538, 0.888, 2.831], [-9.23, 3.553, 2.831], [-10.768, 0.888, 2.831], [-6.153, 3.553, 2.831], [-7.692, 0.888, 2.831], [-3.077, 3.553, 2.831], [-4.615, 0.888, 2.831], [0.002, 3.554, 4.726], [-1.539, 0.881, 4.721], [-9.224, 3.548, 4.715], [-10.764, 0.887, 4.718], [-6.145, 3.557, 4.716], [-7.686, 0.884, 4.716], [-3.07, 3.544, 4.724], [-4.61, 0.885, 4.722], [-10.756, 4.441, 5.338], [-0.002, 1.773, 5.337], [-7.688, 4.436, 5.338], [-9.221, 1.77, 5.337], [-4.601, 4.438, 5.346], [-6.149, 1.784, 5.332], [-1.542, 4.436, 5.354], [-3.073, 1.766, 5.355], [-6.148, 1.789, 7.211], [-9.217, 1.765, 7.226], [-7.68, 4.433, 7.225], [-10.741, 4.439, 7.225], [-0.004, 1.77, 7.222], [-4.595, 4.437, 7.237], [-1.541, 4.43, 7.253], [-3.071, 1.757, 7.256], [-6.139, 0.014, 7.812], [-10.76, 2.654, 7.821], [-12.291, 5.312, 7.832], [-7.689, 2.659, 7.863], [-4.606, 2.659, 7.865], [-9.196, 5.325, 7.872], [-1.544, 2.654, 7.88], [-3.072, 5.316, 7.921], [-6.13, 0.03, 9.655], [-10.768, 2.648, 9.687], [-12.264, 5.301, 9.702], [-4.605, 2.648, 9.749], [-7.7, 2.648, 9.779], [-1.538, 2.642, 9.79], [-9.171, 5.315, 9.821], [-3.067, 5.294, 9.914], [-12.29, 1.741, 10.298], [-10.723, 4.4, 10.337], [-6.137, 1.761, 10.369], [-7.566, 4.42, 10.385], [-4.702, 4.405, 10.392], [-9.27, 1.78, 10.396], [-1.456, 4.41, 10.443], [-3.083, 1.782, 10.486], [-6.152, 4.169, 12.297], [-12.232, 1.568, 12.52], [-6.184, 1.998, 12.619], [-10.511, 4.178, 12.597], [-0.439, 4.631, 12.652], [-10.045, 1.982, 12.675], [-3.571, 1.854, 13.214], [-3.57, 4.595, 13.959], [-1.448, 4.403, 14.673], [-7.142, 4.904, 15.064], [-1.382, 2.229, 15.02], [-4.596, 4.573, 15.935], [-10.514, 2.065, 15.646], [-7.847, 2.224, 15.557], [-4.526, 2.384, 16.32], [-10.456, 4.795, 16.652], [-2.409, 2.297, 16.96], [-8.449, 4.711, 17.546], [-2.023, 5.013, 17.585], [-8.125, 2.483, 17.699], [-11.728, 4.746, 18.457], [-5.724, 2.344, 18.72], [-11.702, 2.552, 18.84], [-5.507, 5.068, 19.223], [-9.788, 2.429, 20.073], [-3.401, 4.925, 19.945], [-9.173, 5.074, 20.09], [-3.308, 2.725, 20.247], [-6.7, 4.856, 21.097], [-0.723, 2.637, 21.112], [-6.55, 2.657, 21.342], [-0.551, -0.041, 21.838]]}}], "notes_on_the_results": {"notes": ["the search could add or remove atoms at the chemical potentials given, as if from a reservoir, and the interface energy includes what that gained; had the two crystals been their only source, with pure elements left over, the same cells would give 1.54 J/m², or less if those elements reacted in turn"]}, "run_times": ["structure search with the learned potential PET-MAD (189 atoms): 739 s on 16 vCPUs (AMD EPYC).", "r²SCAN relaxation in our DFT code (189 atoms): 250 s on 16 vCPUs (AMD EPYC).", "r²SCAN single point in our DFT code (189 atoms): 359 s on 16 vCPUs (AMD EPYC)."]}